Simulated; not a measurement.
{"formula": "SrRu2Sn2B", "space_group": "P4/mmm", "property": "electric field gradients and quadrupole couplings", "method": {"name": "r²SCAN", "program": "dft", "known_error": "In our tests on 74 crystals, 83 quadrupole couplings of various elements lay typically 10% from the measured ones, and within 25% four times in five, though small ones can be far off."}, "notes": ["The gradients are for atoms at rest. Vzz is the tensor's principal value of largest size. A coupling is the size of eQVzz/h, for the isotope's tabulated quadrupole moment Q (Stone, IAEA, INDC(NDS)-0833, 2021).", "Spin–orbit coupling is left out, which can move the gradients at and beside Sn. In our tests it moved some heavy elements' by next to nothing, and Bi's in Bi₂Se₃ by over half."], "caution": "Some of these results are doubtful; see the notes after them.", "structure": {"cell": {"a": 4.276, "c": 6.271}, "sites": [["Sr", "1a", 0, 0, 0], ["Ru", "2e", 0, 0.5, 0.5], ["Sn", "2h", 0.5, 0.5, 0.2381], ["B", "1b", 0, 0, 0.5]], "relaxed_in": "r²SCAN", "starting_structure": "a calculated one from the Alexandria database"}, "values": {"sites": {"Sr": {"Vzz_1e21_V_per_m2": -1.79, "asymmetry": 0.0, "isotope": "87Sr", "quadrupole_coupling_size_MHz": 13.2, "highest_NQR_line_MHz": 2.2}, "Ru": {"Vzz_1e21_V_per_m2": 4.41, "asymmetry": 0.51, "isotope": "101Ru", "quadrupole_coupling_size_MHz": 49.0, "highest_NQR_line_MHz": 14.0}, "Sn": {"Vzz_1e21_V_per_m2": 5.3, "asymmetry": 0.0}, "B": {"Vzz_1e21_V_per_m2": 1.99, "asymmetry": 0.0, "Vzz_axis": "along c", "isotope": "11B", "quadrupole_coupling_size_MHz": 1.95, "highest_NQR_line_MHz": 0.977}}}, "ground_state": {"method": "r²SCAN", "program": "dft", "energy_above_hull_meV_per_atom": 34, "magnetic_order": "none"}, "notes_on_the_results": {"notes": ["By Löwdin's projections, B's p orbital along the axis of Vzz holds 0.59 electrons, and the two across it 0.86 each on average. These counts move charge from anions to cations, so they compare only between sites with like neighbours, and to about 0.03 electron. In our tests such counts followed large changes of a gradient, but not always those of about 10%.", "At Sr, Ru and Sn, a coarser mesh of k-points may change the gradient by up to a quarter, or by 0.04 × 10²¹ V/m² where it is small."]}, "run_times": {"this_property": ["r²SCAN single point with electric field gradients (6 atoms, 3,528 k-points): 10 s on 16 vCPUs (AMD EPYC).", "r²SCAN single point with electric field gradients (6 atoms, 1,620 k-points): 18 s on 4 vCPUs (AMD EPYC).", "r²SCAN single point (6 atoms, 768 k-points): 15 s on 4 vCPUs (AMD EPYC).", "Together these used 4.9 vCPU-minutes."]}}